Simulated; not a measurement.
{"formula": "La3Ti2TaO11", "space_group": "Pmc2_1", "property": "elastic stiffness", "method": {"name": "r²SCAN, from the stresses under strains of about 1% with the atoms relaxed, at 0 K", "program": "dft", "known_error": "In our tests of r²SCAN on semiconductors and insulators without moments, the bulk modulus was typically 6% from the measured one (167 crystals), and the shear modulus 4%, mostly too high (57)."}, "notes": ["The constants are the independent ones, in Voigt's notation, with x along a and y in the plane of a and b.", "The first three moduli are a polycrystal's, as Hill's means of Reuss's and Voigt's bounds, and they give the sound speeds and the Debye temperature. The hydrostatic bulk modulus is a single crystal's, in the limit of zero pressure. The minimum conductivity is Cahill's estimate of what vibrations alone would carry in the same solid fully disordered, at high temperature, and isn't the crystal's.", "An elastically stable crystal can still have unstable vibrations.", "The values leave out spin–orbit coupling.", "The remaining notes are on the crystal's structure and ground state.", "In a wide-gap oxide of Ti, V, Nb, Ta, Mo or W, the gap in r²SCAN is typically 0 to 15% below the measured edge of absorption, by our tests."], "values": {"bulk_modulus_GPa": 141, "shear_modulus_GPa": 70.5, "young_modulus_GPa": 181, "poisson_ratio": 0.29, "elastically_stable": true, "elastic_constants_GPa": {"C11": 352, "C12": 84.3, "C13": 150, "C22": 189, "C23": 71.8, "C33": 200, "C44": 49.0, "C55": 114, "C66": 67.0}, "density_g_per_cm3": 6.51, "hydrostatic_bulk_modulus_GPa": 132, "bulk_modulus_bounds_GPa": [132, 150], "shear_modulus_bounds_GPa": [65.9, 75.0], "universal_anisotropy_index": 0.83, "bulk_over_shear_modulus": 2.0, "young_moduli_along_x_y_z_GPa": [233, 160, 128], "linear_compressibilities_along_x_y_z_per_TPa": [0.55, 3.82, 3.22], "longitudinal_sound_speed_km_per_s": 6.01, "transverse_sound_speed_km_per_s": 3.29, "mean_sound_speed_km_per_s": 3.67, "debye_temperature_K": 464, "minimum_lattice_thermal_conductivity_W_per_m_K": 1.3}, "structure": {"cell": {"a": 3.928, "b": 20.165, "c": 5.601}, "sites": [["La", "2a", 0, 0.0663, 0], ["La", "2a", 0, 0.2564, 0.4187], ["La", "2b", 0.5, 0.3749, 0.9068], ["Ti", "2b", 0.5, 0.077, 0.4987], ["Ti", "2b", 0.5, 0.2061, -0.0382], ["Ta", "2a", 0, 0.4375, 0.4509], ["O", "2a", 0, 0.0631, 0.5296], ["O", "2a", 0, 0.1943, 0.0025], ["O", "2a", 0, 0.3545, 0.6584], ["O", "2a", 0, 0.3806, 0.1817], ["O", "2a", 0, 0.4775, 0.7956], ["O", "2b", 0.5, 0.0143, 0.2392], ["O", "2b", 0.5, 0.1167, 0.8191], ["O", "2b", 0.5, 0.1485, 0.312], ["O", "2b", 0.5, 0.2562, 0.6978], ["O", "2b", 0.5, 0.2783, 0.1752], ["O", "2b", 0.5, 0.4364, 0.4844]], "relaxed_in": "r²SCAN", "starting_structure": "a calculated one from the Materials Project"}, "ground_state": {"method": "r²SCAN", "program": "dft", "energy_above_hull_meV_per_atom": 7, "magnetic_order": "none"}, "run_times": {"this_property": ["r²SCAN relaxation in a fixed cell for the elastic constants, 7 runs (34 atoms, 40 k-points): from 33 s (6 steps) to 86 s (11 steps) on 16 vCPUs (AMD EPYC), summing to 7.8 min."]}}